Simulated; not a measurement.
{"formula": "Am2Sn2O7", "space_group": "Fd-3m", "property": "Bader charges", "method": {"name": "r²SCAN, with Bader's analysis of the density", "program": "our DFT code", "known_error": "In our tests on over 100 crystals, our DFT code's and VASP's mean charges of an element differed by 0.01 e in the median, and by about 0.3 e at most, in perchlorates, where our DFT code's match a calculation with all the electrons."}, "notes": ["A Bader charge is not an oxidation state: in a salt it's usually smaller, and in an alloy it also counts how the atoms share the space.", "Our own script averages the atoms' charges, and gives any maximum of the density on a bond between two like atoms of a non-metal or metalloid to those atoms.", "The values leave out spin–orbit coupling.", "The remaining notes are on the crystal's structure and ground state.", "Nearly all the compounds of Am from which the hull is built are copies of like elements' compounds, so a missing competing phase is likelier than usual.", "A partly filled 5f shell has several states in r²SCAN, and a calculation can end in one that is up to 0.1 eV per atom above the lowest, with another gap and another ranking of the magnetic orders. In our tests against measurement, r²SCAN bound trivalent americium too weakly, by about 0.8 eV for each Am atom, and tetravalent by 0.4. So it can make americium divalent where it really isn't.", "The ground state's moments on americium are the spins alone, without the orbital moments that spin–orbit coupling brings. In trivalent americium, the usual kind, the orbital moment cancels the spin, so americium may really have no moment.", "r²SCAN puts the filled 5f levels of americium too high and the empty ones too low, so the real gap may be much wider than r²SCAN's, as it was by 1.5 to 2 eV in our tests of three dioxides.", "The ground state's two gaps alone don't show whether spin–orbit coupling has inverted the bands.", "With spin–orbit coupling a gap in r²SCAN is usually too narrow, unless the bands are inverted, so it needn't be nearer the real one than the gap without.", "r²SCAN can choose the wrong magnetic order, or give one to a crystal that really has none."], "values": {"mean_charges_e": {"Am": 2.11, "Sn": 2.57, "O": -1.34}, "mean_basin_volumes_Å3": {"Am": 17.4, "Sn": 10.1, "O": 13.2}}, "structure": {"origin_choice": 2, "cell": {"a": 10.571}, "sites": [["Am", "16c", 0, 0, 0], ["Sn", "16d", 0.5, 0.5, 0.5], ["O", "8a", 0.125, 0.125, 0.125], ["O", "48f", 0.4165, 0.125, 0.125]], "relaxed_in": "r²SCAN", "starting_structure": "a guess, made by putting other elements into another crystal's structure, with its cell estimated from like compounds, by learned potentials and a fit to DFT's volumes"}, "ground_state": {"method": "r²SCAN", "program": "our DFT code", "energy_above_hull_meV_per_atom": 0, "magnetic_order": "ferromagnetic"}, "run_times": {"this_property": ["Our DFT code, r²SCAN single point with Bader charges (22 atoms, 128 k-points, spin-polarised): 61 s on 4 vCPUs (Intel Xeon)."]}}